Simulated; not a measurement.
{"formula": "Sc2TiPt2In3", "space_group": "Amm2", "property": "electric field gradients and quadrupole couplings", "method": {"name": "r²SCAN", "program": "dft", "known_error": "These runs use's own PAW data, which differ from the ground state's."}, "notes": ["The gradients are for atoms at rest. Vzz is the tensor's principal value of largest size. A coupling is the size of eQVzz/h, for the isotope's tabulated quadrupole moment Q (Stone, IAEA, INDC(NDS)-0833, 2021). A site's number counts its element's sites in the structure's order.", "Spin–orbit coupling is left out, which can move the gradients at and beside Pt and In. In our tests it moved some heavy elements' by next to nothing, and Bi's in Bi₂Se₃ by over half.", "We haven't compared a gradient at Pt with measurement, so the known error doesn't cover it."], "caution": "Some of these results are doubtful; see the notes after them.", "values": {"sites": {"Sc": {"Vzz_1e21_V_per_m2": 3.81, "asymmetry": 0.5, "isotope": "45Sc", "quadrupole_coupling_size_MHz": 20.3, "highest_NQR_line_MHz": 4.23}, "Ti": {"Vzz_1e21_V_per_m2": 3.12, "asymmetry": 0.32, "isotope": "49Ti", "quadrupole_coupling_size_MHz": 18.6, "highest_NQR_line_MHz": 3.95}, "Pt": {"Vzz_1e21_V_per_m2": 19.7, "asymmetry": 0.05, "Vzz_axis": "along a"}, "In1": {"Vzz_1e21_V_per_m2": -9.11, "asymmetry": 0.93, "isotope": "115In", "quadrupole_coupling_size_MHz": 170, "highest_NQR_line_MHz": 26.2}, "In2": {"Vzz_1e21_V_per_m2": -8.51, "asymmetry": 0.4, "isotope": "115In", "quadrupole_coupling_size_MHz": 159, "highest_NQR_line_MHz": 26.1}}}, "structure": {"cell": {"a": 3.268, "b": 12.851, "c": 7.427}, "sites": [["Sc", "4d", 0, 0.2105, 0], ["Ti", "2a", 0, 0, 0.3689], ["Pt", "4e", 0.5, 0.1612, 0.2931], ["In", "2b", 0.5, 0, 0.0268], ["In", "4e", 0.5, 0.1157, 0.6732]], "relaxed_in": "r²SCAN", "starting_structure": "a calculated one from the Open Quantum Materials Database"}, "ground_state": {"method": "r²SCAN", "program": "dft", "energy_above_hull_meV_per_atom": 7, "magnetic_order": "none"}, "notes_on_the_results": {"notes": ["By Löwdin's projections in the DFT code, Pt's d orbitals hold 8.98 electrons, and dxy + dx²−y² − (dxz + dyz)/2 − dz² is −0.02, with z along the axis of Vzz. These counts move charge from anions to cations, so they compare only between sites with like neighbours, and to about 0.03 electron. A positive imbalance makes Vzz more positive, but uneven p orbitals, which aren't counted, often outweigh it.", "The gradient at Pt is what is left of large parts that cancel.", "At Sc, Ti, In1 and In2, a coarser mesh of k-points may change the gradient by up to a quarter, or by 0.04 × 10²¹ V/m² where it is small.", "Where the asymmetry is near 1, Vzz's sign and axis say little."]}, "run_times": {"this_property": ["r²SCAN single point with electric field gradients (8 atoms, 2,496 k-points): 1.7 min on 4 vCPUs (Intel Xeon).", "r²SCAN single point with electric field gradients on a coarser k-mesh as a check (8 atoms, 1,200 k-points): 1.9 min on 4 vCPUs (Intel Xeon).", "r²SCAN single point (8 atoms, 576 k-points): 52 s on 4 vCPUs (AMD EPYC).", "Together these used 18 vCPU-minutes."]}}